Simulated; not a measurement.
{"formula": "Li4InSbO6", "space_group": "C2", "property": "Bader charges", "method": {"name": "r²SCAN, with Bader's analysis of the density", "program": "our DFT code", "known_error": "In our tests on over 100 crystals, our DFT code's and VASP's mean charges of an element differed by 0.01 e in the median, and by about 0.3 e at most, in perchlorates, where our DFT code's match a calculation with all the electrons."}, "notes": ["A Bader charge is not an oxidation state: in a salt it's usually smaller, and in an alloy it also counts how the atoms share the space.", "Our own script averages the atoms' charges, and gives any maximum of the density on a bond between two like atoms of a non-metal or metalloid to those atoms.", "The values leave out spin–orbit coupling.", "The remaining notes are on the crystal's structure and ground state.", "The gap in r²SCAN is typically 20 to 30% too narrow, by our tests."], "structure": {"cell": {"a": 5.321, "b": 9.222, "c": 5.211, "beta": 109.87}, "sites": [["Li", "2a", 0, 0, 0], ["Li", "2a", 0, 0.3188, 0], ["Li", "2a", 0, 0.6411, 0], ["Li", "2b", 0, 0.155, 0.5], ["In", "2b", 0, 0.8214, 0.5], ["Sb", "2b", 0, 0.4877, 0.5], ["O", "4c", 0.2311, 0.4871, 0.2689], ["O", "4c", 0.2274, 0.6432, 0.7382], ["O", "4c", 0.2345, 0.3362, 0.7363]], "relaxed_in": "r²SCAN", "starting_structure": "a calculated one from the Open Quantum Materials Database"}, "values": {"mean_charges_e": {"Li": 0.91, "In": 1.91, "Sb": 2.98, "O": -1.42}, "mean_basin_volumes_Å3": {"Li": 3.2, "In": 11.2, "Sb": 8.8, "O": 14.6}}, "ground_state": {"method": "r²SCAN", "program": "our DFT code", "energy_above_hull_meV_per_atom": 0, "magnetic_order": "none"}, "run_times": {"this_property": ["Our DFT code, r²SCAN single point with Bader charges (12 atoms, 288 k-points): 14 s on 4 vCPUs (AMD EPYC)."]}}